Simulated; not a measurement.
{"formula": "VMnP", "space_group": "P-62m", "property": "relaxed structure and formation energy", "method": {"name": "r²SCAN", "program": "dft", "known_error": "On magnetic metals in our tests, it missed measured formation enthalpies by 0.08 eV per atom and volumes by 2% on average. Its competing phases and elements may have used any of our builds. Put on one zero, their energies agreed within 0.13 meV per atom in nine of ten, but about one magnetic run in fifty ended in another state."}, "notes": ["A learned potential took the relaxation's first steps, and DFT finished it. No distortion of lower symmetry was looked for, except any that an order of spins or orbitals brings, so the crystal may be unstable against one.", "The hull is built from a list of measured and predicted phases of these elements, in the same method. Most of those were relaxed by a learned potential and then loosely by DFT, which in a few left the potential's cell as it was.", "In our tests the cohesive energies of 22 transition metals missed by 0.4 eV per atom on average, and a compound carries its elements' errors in proportion.", "The states at the Fermi level are averaged over about 0.1 eV.", "A label such as P1 counts that element's sites, in the structure's order.", "The formation energy is relative to bcc V, antiferromagnetic δ-Mn (lower in r²SCAN than its usual form) and black P (measured enthalpies usually start from red P or else from white P, which lies higher).", "r²SCAN can give a metal moments that are too large, or that the real one lacks, and can choose the wrong order."], "caution": "Some of these results are doubtful; see the notes after them.", "structure": {"cell": {"a": 6.128, "c": 3.336}, "sites": [["V", "3f", 0.4081, 0, 0], ["Mn", "3g", 0.7447, 0, 0.5], ["P", "1a", 0, 0, 0], ["P", "2d", "1/3", "2/3", 0.5]], "relaxed_in": "r²SCAN", "before_relaxation": {"source": "a calculated one from the Open Quantum Materials Database", "space_group": "P-62m", "cell": {"a": 5.948, "c": 3.418}, "sites": [["V", "3f", 0.4138, 0, 0], ["Mn", "3g", 0.7523, 0, 0.5], ["P", "1a", 0, 0, 0], ["P", "2d", "1/3", "2/3", 0.5]]}}, "values": {"formation_energy_eV_per_atom": -0.743, "energy_above_hull_meV_per_atom": 10, "cohesive_energy_eV_per_atom": 4.51, "band_gap_eV": 0.0, "states_at_fermi_level_per_eV_per_atom": 0.51, "unenhanced_sommerfeld_coefficient_mJ_per_K2_per_mol_of_atoms": 1.19, "density_g_per_cm3": 6.29, "volume_Å3_per_atom": 12.05, "magnetic_order": "ferrimagnetic", "kind_of_order_is_decided_in_this_method": true, "net_moment_μB_per_formula_unit": 0.73, "dimensions_of_bonding": 3, "is_polar": false, "nearest_neighbours_Å": {"Mn–P": 2.29, "V–P": 2.5}, "neighbours": {"V": "5 P at 2.50 Å, 6 Mn (2 at 2.65 and 4 at 2.75 Å) and 4 V at 3.22 Å", "Mn": "4 P (2 at 2.29 and 2 at 2.32 Å), 6 V (2 at 2.65 and 4 at 2.75 Å) and 2 Mn at 2.71 Å [MnP₄ tetrahedron, angles 94 to 116°]", "P1": "6 Mn at 2.29 Å and 3 V at 2.50 Å [PMn₆V₃ tricapped trigonal prism]", "P2": "3 Mn at 2.32 Å and 6 V at 2.50 Å [PMn₃V₆ tricapped trigonal prism]"}, "lowest_mixture_of_other_formulas": [{"formula": "V12P7", "space_group": "P-6", "share_of_atoms": 0.5, "formation_energy_eV_per_atom": -0.916, "structure_is_from": "the Materials Project"}, {"formula": "Mn2P", "space_group": "Pnma", "share_of_atoms": 0.447, "formation_energy_eV_per_atom": -0.553, "structure_is_by_analogy": true}, {"formula": "VMn2", "space_group": "I4/mmm", "share_of_atoms": 0.053, "formation_energy_eV_per_atom": -0.161, "structure_is_by_analogy": true}], "energy_above_that_mixture_meV_per_atom": -29}, "notes_on_the_results": {"notes": ["Through its 5 P, V shares edges with 6 V and 6 Mn, and corners with 10 V (V–P–V 120 to 136°) and 6 Mn. Through its 4 P, Mn shares edges with 6 V and 2 Mn, and corners with 6 V and 10 Mn (Mn–P–Mn 94 to 140°).", "The crystal lies 10 meV per atom above another structure of this formula, one built by analogy with a form of VFeP, in space group Pnma. That structure has a formation energy of −0.753 eV per atom and 11.9 Å³ per atom, and is listed with 12 atoms in its primitive cell. On its own mesh of k-points, that structure's gap is zero in r²SCAN (a full calculation may find another magnetic order, and a gap that differs by about 1 eV).", "The Mn₂P in the mixture lies 18 meV per atom below a measured form, which is in space group P-62m (COD 1539073).", "A non-collinear magnetic order, of which none was calculated, is likely to be lower.", "In its magnetic order, a distortion shifts atoms by up to 0.04 Å, which is averaged out in the structure that is given."]}, "run_times": {"relaxation_and_ground_state": ["The learned potential PET-OMat, first guess at the structure, which DFT may not use (9 atoms): 8 s on 4 vCPUs (AMD EPYC).", "r²SCAN single point, 12 runs: from 10 s (9 atoms, 396 k-points, light settings) to 47 s (9 atoms, 360 k-points, spin-polarised, light settings) on 4 vCPUs (AMD EPYC), summing to 5.5 min.", "r²SCAN single point, 9 runs (spin-polarised): from 12 s (18 atoms, 198 k-points, light settings) to 24 s (18 atoms, 216 k-points, light settings) on 16 vCPUs (AMD EPYC), summing to 2.5 min.", "r²SCAN relaxation, 4 runs (spin-polarised): from 13 s (9 atoms, 396 k-points, 6 steps) to 26 s (18 atoms, 180 k-points, 7 steps) on 16 vCPUs (AMD EPYC), summing to 74 s.", "r²SCAN single point (9 atoms, 360 k-points, spin-polarised, light settings): 5.2 min on 4 vCPUs (AMD EPYC).", "r²SCAN single point with band energies (9 atoms, 792 k-points, bands at 328 k-points, spin-polarised): 40 s on 16 vCPUs (AMD EPYC).", "Together these used 1.9 vCPU-hours."]}}